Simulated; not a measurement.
{"formula": "Ca2NiPdN", "space_group": "P4/mmm", "property": "relaxed structure and formation energy", "method": {"name": "r²SCAN", "program": "dft", "known_error": "On compounds other than oxides and halides in our tests, it missed measured formation enthalpies by 0.06 eV per atom and volumes by 1.6% on average. Its competing phases and elements may have used any of our builds. Put on one zero, their energies agreed within 0.13 meV per atom in nine of ten, but about one magnetic run in fifty ended in another state."}, "notes": ["A learned potential took the relaxation's first steps, and DFT finished it. No distortion of lower symmetry was looked for, except any that an order of spins or orbitals brings, so the crystal may be unstable against one.", "The hull is built from a list of measured and predicted phases of these elements, in the same method. Most of those were relaxed by a learned potential and then loosely by DFT, which in a few left the potential's cell as it was.", "In our tests the cohesive energies of 22 transition metals missed by 0.4 eV per atom on average, and a compound carries its elements' errors in proportion.", "The states at the Fermi level are averaged over about 0.1 eV.", "Our list of phases has no other structure of this formula, so none was compared."], "caution": "Some of these results are doubtful; see the notes after them.", "structure": {"cell": {"a": 4.983, "c": 3.519}, "sites": [["Ca", "2e", 0, 0.5, 0.5], ["Ni", "1a", 0, 0, 0], ["Pd", "1c", 0.5, 0.5, 0], ["N", "1b", 0, 0, 0.5]], "relaxed_in": "r²SCAN", "before_relaxation": {"source": "a calculated one from the Alexandria database", "space_group": "P4/mmm", "cell": {"a": 5.026, "c": 3.549}, "sites": [["Ca", "2e", 0, 0.5, 0.5], ["Ni", "1a", 0, 0, 0], ["Pd", "1c", 0.5, 0.5, 0], ["N", "1b", 0, 0, 0.5]]}}, "values": {"formation_energy_eV_per_atom": -0.682, "energy_above_hull_meV_per_atom": 42, "cohesive_energy_eV_per_atom": 4.22, "band_gap_eV": 0.0, "states_at_fermi_level_per_eV_per_atom": 0.36, "unenhanced_sommerfeld_coefficient_mJ_per_K2_per_mol_of_atoms": 0.85, "density_g_per_cm3": 4.93, "volume_Å3_per_atom": 17.48, "magnetic_order": "none", "kind_of_order_is_decided_in_this_method": false, "list_of_orders": [{"order": "no moments", "energy_meV_per_magnetic_atom": 0}, {"order": "parallel spins (0.5 μB on Ni)", "energy_meV_per_magnetic_atom": 0.9}, {"order": "spins opposed in all of the Ni–Ni pairs at 4.98 Å (0.6 μB on Ni)", "energy_meV_per_magnetic_atom": 3.6}, {"order": "spins opposed in half of the Ni–Ni pairs at 4.98 Å (0.6 μB on Ni)", "energy_meV_per_magnetic_atom": 13.0}], "dimensions_of_bonding": 3, "is_polar": false, "nearest_neighbours_Å": {"Ni–N": 1.76, "Ca–N": 2.49, "Ca–Pd": 3.05}, "neighbours": {"Ca": "2 N at 2.49 Å (180° apart), 4 Ni at 3.05 Å and 4 Pd at 3.05 Å", "Ni": "2 N at 1.76 Å (180° apart), 8 Ca at 3.05 Å, 2 Ni at 3.52 Å and 4 Pd at 3.52 Å", "Pd": "8 Ca at 3.05 Å, 2 Pd at 3.52 Å and 4 Ni at 3.52 Å", "N": "2 Ni at 1.76 Å (180° apart) and 4 Ca at 2.49 Å [NNi₂Ca₄ octahedron]"}, "shortest_distances_of_other_pairs_Å": {"Ca–Ca": 3.52}, "lowest_mixture_of_other_formulas": [{"formula": "CaNiN", "space_group": "P4_2/mmc", "share_of_atoms": 0.6, "formation_energy_eV_per_atom": -0.76, "structure_is_from": "the Materials Project"}, {"formula": "CaPd", "space_group": "Cmcm", "share_of_atoms": 0.4, "formation_energy_eV_per_atom": -0.67, "structure_is_by_analogy": true}], "energy_above_that_mixture_meV_per_atom": 42}, "notes_on_the_results": {"notes": ["The formation energy is relative to fcc Ca, ferromagnetic fcc Ni, fcc Pd (ferromagnetic in r²SCAN, unlike the real metal; the moments lower that metal by about 10 meV per Pd atom) and N₂ molecules.", "The magnetic order is undecided, since the lowest states are too close to rank with confidence. One of them has a net moment of 0.6 μB per formula unit, and the values are for another.", "This is the lowest state found from nine collinear starts. The list's distances and energies, per Ni, are from rougher runs with fewer k-points, on the structure relaxed from parallel spins. With the two compared states relaxed and with the full k-points, this state lies 2.9 meV per Ni below parallel spins."]}, "run_times": {"relaxation_and_ground_state": ["The learned potential PET-OMat, first guess at the structure, which DFT may not use (5 atoms): 11 s on 4 vCPUs (AMD EPYC).", "r²SCAN single point, 16 runs: from 5 s (5 atoms, 360 k-points, light settings) to 30 s (5 atoms, 1,008 k-points, spin-polarised) on 4 vCPUs (AMD EPYC), summing to 3.6 min.", "r²SCAN single point, 3 runs (spin-polarised): from 13 s (10 atoms, 504 k-points) to 16 s (20 atoms, 90 k-points, light settings) on 16 vCPUs (AMD EPYC), summing to 43 s.", "r²SCAN relaxation, 3 runs (5 atoms, 432 k-points): from 14 s (5 steps) to 17 s (spin-polarised, 4 steps) on 4 vCPUs (AMD EPYC), summing to 45 s.", "r²SCAN relaxation, 5 runs (spin-polarised, 4 steps): from 12 s (5 atoms, 980 k-points) to 21 s (10 atoms, 216 k-points) on 16 vCPUs (AMD EPYC), summing to 86 s.", "r²SCAN single point with band energies (5 atoms, 504 k-points, bands at 249 k-points): 11 s on 4 vCPUs (AMD EPYC).", "Together these used 53 vCPU-minutes."]}}